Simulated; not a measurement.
{"formula": "Ba3Sr7Ga4", "space_group": "C2/m", "property": "plasma frequency and Fermi velocity", "method": {"name": "r²SCAN", "program": "The DFT code and BoltzTraP2 26.3.1", "known_error": "In our tests on 28 metals, its plasma frequencies missed the measured ones by 13% in the median and were mostly too high, most of all in the magnets Fe and FeSn, at 1.7 and 2.6 times the measured."}, "notes": ["BoltzTraP2 interpolated the bands from 1968 irreducible k-points. The sums over the Fermi surface are at 300 K, without spin–orbit coupling. The plasma frequency is Drude's, unscreened. All electrons are taken to have one mean free path λ, which isn't calculated. Correlations that make electrons heavier are left out.", "These are the figures of the magnetic order that is given, and can change much with that order."], "caution": "The crystal's structure or ground state is in some doubt; see the notes after the results.", "values": {"plasma_frequency_eV": 0.98, "rms_fermi_velocity_1e5_m_per_s": 1.46, "resistivity_times_mean_free_path_1e-16_ohm_m2": 83.9, "lowest_plasma_frequency_eV": 0.75, "highest_plasma_frequency_eV": 1.24, "resistivity_times_mean_free_path_along_best_axis_1e-16_ohm_m2": 61.3, "resistivity_times_mean_free_path_along_worst_axis_1e-16_ohm_m2": 121, "spin_polarisation_of_current_percent": -73}, "structure": {"cell": {"a": 19.64, "b": 5.579, "c": 12.918, "beta": 125.46}, "sites": [["Ba", "2a", 0, 0, 0], ["Ba", "4i", 0.3074, 0, 0.2888], ["Sr", "2c", 0, 0, 0.5], ["Sr", "4i", 0.171, 0, 0.4098], ["Sr", "4i", 0.305, 0, 0.9587], ["Sr", "4i", 0.4905, 0, 0.7321], ["Ga", "4i", 0.1024, 0, 0.8292], ["Ga", "4i", 0.3187, 0, 0.7208]], "relaxed_in": "r²SCAN", "starting_structure": "a calculated one from the Alexandria database"}, "ground_state": {"method": "r²SCAN", "program": "dft", "energy_above_hull_meV_per_atom": 75, "magnetic_order": "ferromagnetic"}, "notes_on_the_results": {"notes": ["The plasma frequency is 1.24 eV along b, 0.90 at 2° from c and 0.75 at 2° from the normal to the bc plane, with a root mean square of 0.98.", "The resistivity times λ is 61.3 × 10⁻¹⁶ Ω m² along b, 89.5 at 8° from c and 121 at 8° from the normal to the bc plane, with a harmonic mean of 83.9.", "The mean plasma frequency is 0.36 eV for the majority spin and 0.91 eV for the minority spin, which add in squares. In these sums the two spins have 0.07 and 0.65 states per eV and atom, with root-mean-square velocities of 1.77 and 1.43 × 10⁵ m/s. With one relaxation time, the current's spin polarisation is 73%, in favour of the minority spin.", "The remaining notes are on the crystal's structure and ground state.", "DFT often gives a metal weak moments that the real one lacks, so this one's may not be real."]}, "run_times": {"this_property": ["r²SCAN single point with band energies, 10 runs (14 atoms, 192 k-points, spin-polarised): from 85 s (bands at 275 k-points) to 2.5 min (bands at 984 k-points) on 16 vCPUs, summing to 19 min.", "BoltzTraP2, band interpolation and Boltzmann transport, 5 runs (14 atoms, 17 bands): from 3 s (40 irreducible k-points) to 25 s (1,968 irreducible k-points) on 4 vCPUs (AMD EPYC), summing to 43 s.", "Together these used 5.0 vCPU-hours."]}}